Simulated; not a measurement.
{"formula": "La4BCl4", "space_group": "C2/m", "property": "relaxed structure and formation energy", "method": {"name": "r²SCAN+rVV10", "program": "dft"}, "notes": ["The hull is built from a list of measured and predicted phases of these elements, in the same method. Most of those were relaxed by a learned potential and then loosely by DFT, which in a few left the potential's cell as it was.", "The states at the Fermi level are averaged over about 0.1 eV.", "A label such as La1 counts that element's sites, in the structure's order.", "The formation energy is relative to double hcp La, α-rhombohedral B and Cl₂ molecules.", "Our list of phases has no other structure of this formula, so none was compared."], "structure": {"cell": {"a": 13.286, "b": 4.1, "c": 10.333, "beta": 120.82}, "sites": [["La", "4i", 0.1857, 0, 0.2782], ["La", "4i", 0.4025, 0, 0.0778], ["B", "2a", 0, 0, 0], ["Cl", "4i", 0.1794, 0, 0.77], ["Cl", "4i", 0.4035, 0, 0.6005]], "relaxed_in": "r²SCAN+rVV10", "before_relaxation": {"source": "a calculated one from the Alexandria database", "space_group": "C2/m", "cell": {"a": 13.528, "b": 4.113, "c": 10.685, "beta": 121.79}, "sites": [["La", "4i", 0.1881, 0, 0.2704], ["La", "4i", 0.4067, 0, 0.0777], ["B", "2a", 0, 0, 0], ["Cl", "4i", 0.1802, 0, 0.7783], ["Cl", "4i", 0.3944, 0, 0.6073]]}}, "values": {"formation_energy_eV_per_atom": -1.838, "energy_above_hull_meV_per_atom": 8, "cohesive_energy_eV_per_atom": 5.0, "band_gap_eV": 0.0, "states_at_fermi_level_per_eV_per_atom": 0.43, "unenhanced_sommerfeld_coefficient_mJ_per_K2_per_mol_of_atoms": 1.0, "density_g_per_cm3": 4.87, "volume_Å3_per_atom": 26.85, "magnetic_order": "none", "dimensions_of_bonding": 3, "is_polar": false, "nearest_neighbours_Å": {"La–B": 2.66, "La–Cl": 2.93}, "neighbours": {"La1": "1 B at 2.66 Å, 5 Cl (2 at 2.93, 2 at 2.95 and 1 at 3.10 Å) and 4 La at 3.83 Å [LaBCl₅ octahedron, angles 82 to 97°]", "La2": "2 B at 2.76 Å, 4 Cl (1 at 2.99, 1 at 3.04 and 2 at 3.10 Å) and 5 La (1 at 3.68 and 4 at 3.83 Å) [LaB₂Cl₄ octahedron, angles 76 to 97°]", "B": "6 La (2 at 2.66 and 4 at 2.76 Å)", "Cl1": "5 La (2 at 2.93, 1 at 3.04 and 2 at 3.10 Å)", "Cl2": "4 La (2 at 2.95, 1 at 2.99 and 1 at 3.10 Å)"}, "lowest_mixture_of_other_formulas": [{"formula": "LaCl", "space_group": "P6_3/mmc", "share_of_atoms": 0.611, "formation_energy_eV_per_atom": -1.954, "structure_is_by_analogy": true}, {"formula": "La4B4Cl5", "space_group": "C2/m", "share_of_atoms": 0.361, "formation_energy_eV_per_atom": -1.806, "structure_is_from": "the Materials Project"}, {"formula": "La", "share_of_atoms": 0.028}], "energy_above_that_mixture_meV_per_atom": 8}, "notes_on_the_results": {"notes": ["DFT reaches this structure both by itself and after a learned potential has taken the relaxation's first steps. No distortion of lower symmetry was looked for, except any that an order of spins or orbitals brings, so the crystal may be unstable against one.", "Through its 5 Cl, La1 shares edges with 5 La, and corners with 7 La (La–Cl–La 80 to 174°). Through its 4 Cl, La2 shares edges with 3 La, and corners with 9 La (La–Cl–La 80 to 174°). That count leaves out B.", "No lower state came from starting with parallel or opposed spins."], "on_the_method": {"known_error": "On compounds with a large volume per atom in our tests, it missed measured formation enthalpies by 0.06 eV per atom and volumes by 1.7% on average. Its competing phases and elements may have used any of our builds. Put on one zero, their energies agreed within 0.13 meV per atom in nine of ten, but about one magnetic run in fifty ended in another state."}}, "run_times": {"relaxation_and_ground_state": ["The learned potential PET-MAD, first guess at the structure, which DFT may not use (9 atoms): 16 s on 4 vCPUs (AMD EPYC).", "r²SCAN+rVV10 single point, 4 runs (9 atoms): from 6 s (144 k-points, light settings) to 13 s (48 k-points, spin-polarised) on 4 vCPUs (AMD EPYC), summing to 36 s.", "r²SCAN+rVV10 single point, 9 runs: from 6 s to 30 s (both of those: 9 atoms, 144 k-points, spin-polarised, light settings) on 16 vCPUs, summing to 1.7 min.", "r²SCAN+rVV10 relaxation, 2 runs (9 atoms): 6 s (81 k-points, 5 steps) and 7 s (144 k-points, 6 steps) on 16 vCPUs (AMD EPYC).", "r²SCAN+rVV10 single point with band energies (9 atoms, 200 k-points, bands at 239 k-points): 11 s on 16 vCPUs (Intel Xeon).", "Together these used 37 vCPU-minutes."]}}